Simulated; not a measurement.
{"formula": "TlMnBr6", "space_group": "C2/m", "property": "effective masses", "method": {"name": "r²SCAN+U+rVV10 without spin–orbit coupling or phonons, as the bare bands' conductivity masses, averaged over each edge's carriers at 300 K", "program": "The DFT code and BoltzTraP2 26.3.1"}, "notes": ["A carrier's mass is the harmonic mean over directions.", "The distance to the next band is the least at one k-point, among the states within 0.1 eV of the edge.", "The masses are averaged over magnetic domains.", "Spin–orbit coupling on its heavy atoms can change the masses markedly.", "The moments are held in their order, which a real crystal may have lost at 300 K. Another order, even of nearly the same energy, can halve or double a heavy mass.", "These masses can depend strongly on the U, and with the same U two codes differed by a quarter in one of our tests. Real carriers in such a crystal may hop as small polarons, which are left out.", "The remaining notes are on the crystal's structure and ground state.", "In our tests on five chlorides and bromides, the gap in r²SCAN with a U was up to 1.5 eV too narrow.", "r²SCAN+U+rVV10 can choose the wrong magnetic order, or give one to a crystal that really has none."], "caution": "Some of these results are doubtful; see the notes after them.", "values": {"electron_mass_mₑ": 3.2, "electron_masses_by_direction_mₑ": {"at 8° from [101]": 1.6, "along b": 4.0, "at 7° from [10−1]": 14}, "electron_mass_within_layers_mₑ": 2.9, "electron_density_of_states_mass_mₑ": 3.2, "effective_density_of_conduction_states_at_300_K_per_cm3": 1.4e+20, "distance_to_the_next_conduction_band_of_its_spin_eV": 0.9, "hole_mass_mₑ": 2.2, "hole_masses_by_direction_mₑ": {"along [101]": 0.8, "along [10−1]": 19, "along b": 23}, "hole_mass_within_layers_mₑ": 1.5, "hole_density_of_states_mass_mₑ": 4.5, "effective_density_of_valence_states_at_300_K_per_cm3": 2.4e+20, "distance_to_the_next_valence_band_of_its_spin_eV": 0.01}, "structure": {"cell": {"a": 6.737, "b": 11.036, "c": 6.703, "beta": 109.05}, "sites": [["Tl", "2a", 0, 0, 0], ["Mn", "2d", 0, 0.5, 0.5], ["Br", "4i", 0.2365, 0, 0.7511], ["Br", "8j", 0.2122, 0.3373, 0.7251]], "relaxed_in": "r²SCAN+U+rVV10 (U = 1.7 eV on Mn)", "starting_structure": "a calculated one from the Alexandria database"}, "ground_state": {"method": "r²SCAN+U+rVV10", "program": "dft", "energy_above_hull_meV_per_atom": 101, "magnetic_order": "antiferromagnetic"}, "notes_on_the_results": {"notes": ["The gap of these bands, 0.35 eV, is well under HSE06's, 1.09, but HSE06 can overstate the gaps of such compounds, so either may be the nearer.", "The real crystal may be a metal, without these band edges.", "The magnetic cell is twice as large as the crystal's primitive cell. That folds the bands, so the next band can be the same one, brought from another wavevector."], "on_the_method": {"known_error": "We have no test on magnets or on bands as narrow as its electrons', whose masses depend strongly on the functional and the U, and whose real carriers often hop as small polarons."}}, "run_times": {"this_property": ["r²SCAN+U+rVV10 single point with band energies, 5 runs (16 atoms, 90 k-points, spin-polarised): from 29 s (bands at 62 k-points) to 84 s (bands at 320 k-points) on 16 vCPUs (Intel Xeon), summing to 5.1 min.", "BoltzTraP2, band interpolation and Boltzmann transport (16 atoms, 16 bands, 583 irreducible k-points): 7 s on 4 vCPUs (Intel Xeon).", "Together these used 82 vCPU-minutes."]}}